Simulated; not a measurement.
{"formula": "LaBr2", "space_group": "P6_3/mmc", "property": "band gap", "method": {"name": "HSE06, without phonons or spin–orbit coupling", "program": "dft", "known_error": "We have no test on such magnets, and in our tests on 44 magnetic insulators of 3d metals HSE06 missed the measured gap by 0.7 eV on average."}, "notes": ["The remaining notes are on the crystal's structure and ground state.", "r²SCAN+rVV10 can choose the wrong magnetic order, or give one to a crystal that really has none."], "caution": "The crystal's structure or ground state is in some doubt; see the notes after the results.", "structure": {"cell": {"a": 4.094, "c": 13.86}, "sites": [["La", "2b", 0, 0, 0.25], ["Br", "4f", "1/3", "2/3", 0.1109]], "relaxed_in": "r²SCAN+rVV10", "starting_structure": "a measured one from the Crystallography Open Database"}, "values": {"band_gap_eV": 1.17, "gap_type": "indirect", "valence_top_at": "A", "conduction_bottom_at": "M", "least_direct_gap_eV": 1.66, "least_direct_gap_at": "L", "sizes_of_the_largest_moments_within_atomic_spheres_μB": {"La": 0.32}}, "ground_state": {"method": "r²SCAN+rVV10", "program": "dft", "energy_above_hull_meV_per_atom": 19, "band_gap_eV": 0.88, "magnetic_order": "antiferromagnetic", "kind_of_order_is_decided_in_this_method": false}, "notes_on_the_results": {"notes": ["The remaining notes are on the crystal's structure and ground state.", "The magnetic order is undecided, since the lowest states are too close to rank with confidence.", "The gap depends on the order: in r²SCAN+rVV10 and on the same k-points, another state, with a net moment of 1.0 μB per formula unit, has a gap that is 0.08 eV narrower."]}, "run_times": {"this_property": ["HSE06 single point with band energies (6 atoms, 50 k-points, bands at 4 k-points, spin-polarised): 30 s on 16 vCPUs (AMD EPYC)."]}}